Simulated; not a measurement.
{"formula": "K4La3NpTe8", "space_group": "R-3m", "property": "band gap", "method": {"name": "HSE06, without phonons or spin–orbit coupling", "program": "dft", "known_error": "We have no test on such magnets, and in our tests on four magnetic dioxides of actinides HSE06 missed the measured gap by 0.3 eV on average."}, "notes": ["Whether the gap is direct is left open, since the calculated cell is nearly 4 copies of a smaller one, whose bands it folds together.", "Spin–orbit coupling, which is left out, splits a partly filled f shell, and may change this gap markedly.", "The remaining notes are on the crystal's structure and ground state.", "A partly filled 5f shell has several states in r²SCAN, and a calculation can end in one that is up to 0.1 eV per atom above the lowest, with another gap and another ranking of the magnetic orders.", "The ground state's moments on neptunium are the spins alone, without the orbital moments that spin–orbit coupling brings. The real moments on neptunium, and their order, may be quite different, or they may vanish.", "r²SCAN+rVV10 can choose the wrong magnetic order, or give one to a crystal that really has none."], "caution": "The crystal's structure or ground state is in some doubt; see the notes after the results.", "values": {"band_gap_eV": 1.75, "gap_type": null, "least_direct_gap_eV": null, "band_gap_with_spin_orbit_eV": null}, "structure": {"cell": {"a": 9.329, "c": 24.194}, "sites": [["K", "3a", 0, 0, 0], ["K", "9e", 0.5, 0, 0], ["La", "9d", 0.5, 0, 0.5], ["Np", "3b", 0, 0, 0.5], ["Te", "6c", 0, 0, 0.2406], ["Te", "18h", 0.1645, 0.8355, 0.5729]], "relaxed_in": "r²SCAN+rVV10", "starting_structure": "a calculated one from the Alexandria database"}, "ground_state": {"method": "r²SCAN+rVV10", "program": "dft", "energy_above_hull_meV_per_atom": 0, "band_gap_eV": 1.22, "band_gap_with_spin_orbit_eV": 1.07, "magnetic_order": "ferromagnetic", "kind_of_order_is_decided_in_this_method": false}, "notes_on_the_results": {"notes": ["HSE06 with spin–orbit coupling isn't set up here for magnets. The change that the coupling makes in r²SCAN+rVV10 would leave a gap of 1.60 eV, but what it does to this partly filled shell there needn't hold in HSE06.", "The remaining notes are on the crystal's structure and ground state.", "The magnetic order is undecided, since the states that were compared may fill their orbitals differently."]}, "run_times": {"this_property": ["HSE06 single point with band energies (16 atoms, 16 k-points, bands at 2 k-points, spin-polarised): 5.6 min on 16 vCPUs (Intel Xeon).", "HSE06 single point with band energies (16 atoms, 16 k-points, bands at 2 k-points, spin-polarised): 6.6 min on 32 vCPUs (Intel Xeon).", "PBEsol+U single point, 2 runs (16 atoms, 9 k-points, spin-polarised): 26 s to 1.7 min each on 4 vCPUs.", "PBEsol+U search for the lowest filling of the orbitals (16 atoms, 9 k-points, spin-polarised, light settings): 76 s on 4 vCPUs (Intel Xeon).", "Together these used 5.3 vCPU-hours."]}}